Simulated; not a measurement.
{"formula": "BaCo(SeO3)2", "space_group": "Pnma", "property": "lattice thermal conductivity", "of": {"temperature_K": 600}, "method": {"name": "the phonons' Boltzmann equation with three-phonon, four-phonon and isotope scattering but none by spins, and wave-like tunnelling between branches, on forces from r²SCAN+U", "program": "The DFT code, phono3py 4.13 and FourPhonon 1.3, with our own scripts for the force constants", "known_error": "In our tests near 300 K, some in PBEsol, crystals that were too anharmonic for this method or had imaginary modes came out at 0.3 to 4 times the measured value."}, "notes": ["The crystal is taken as perfectly ordered, and any mixing of its elements on one kind of site, as in a solid solution, would usually lower the conductivity, and greatly if their masses differ widely.", "An element's sites are numbered in the order in which the structure lists them.", "Wavevectors q are in the reciprocal axes of the conventional cell.", "The remaining notes are on the crystal's structure and ground state.", "In our tests on oxides, the gap in r²SCAN with a U missed measured ones by 0.5 eV on average, and was about as often too wide as too narrow.", "r²SCAN+U can choose the wrong magnetic order, or give one to a crystal that really has none."], "caution": "Some of these results are doubtful; see the notes after them.", "values": {"conductivity_W_per_m_K": null}, "structure": {"cell": {"a": 15.088, "b": 5.497, "c": 7.28}, "sites": [["Ba", "4c", 0.1178, 0.25, 0.0759], ["Co", "4c", 0.3754, 0.25, 0.2066], ["Se", "4c", 0.0149, 0.25, 0.6285], ["Se", "4c", 0.2314, 0.25, 0.5323], ["O", "4c", 0.3429, 0.25, 0.4862], ["O", "4c", 0.4065, 0.25, 0.9281], ["O", "8d", 0.0242, 0.0117, 0.7791], ["O", "8d", 0.2262, 0.0094, 0.6789]], "relaxed_in": "r²SCAN+U (U = 2.3 eV on Co)", "starting_structure": "a calculated one from the Materials Project"}, "ground_state": {"method": "r²SCAN+U", "program": "dft", "energy_above_hull_meV_per_atom": 0, "magnetic_order": "antiferromagnetic"}, "notes_on_the_results": {"notes": ["Those differ slightly, which adds to the error of any difference between the runs, and can by itself fail a check.", "The conductivity isn't settled, since at 600 K the calculated widths of its phonons are on average 9.5% of their frequencies, and we trust this perturbation theory only up to 8%. The fitted force constants give no imaginary phonon.", "The solution itself came to 1.03 W/(m K), as a mean over directions. That and the figures below may be far off, and count as no values. In our tests, crystals that were too anharmonic mostly came out at 0.4 to 0.9 times their measured conductivities, but CuI at 4 times. The force constants were fitted to the forces in 36 randomly displaced supercells, with Born charges found by perturbation theory with PBEsol+U, on the crystal as relaxed in that, with a U of 3.32 eV on Co.", "By direction, the solution came to 0.91 W/(m K) along a, 1.36 along b and 0.82 along c.", "The forces are those of the antiferromagnetic state that was calculated, at 0 K. Its spins or orbitals then have less symmetry than the crystal, so the fit averages the force constants over their domains, and misses the harmonic forces by 0.4%. Heat that the spins carry is left out, and so is their scattering of phonons. That scattering would lower the lattice's part, above all where the spins are disordered. In our test at 300 K, MnF₂, MnO and MnTe, and NiO and Fe₂O₃ with a U, came out at 0.7 to 1.4 times their measured conductivities, but Cr₂O₃ at 3.4 times.", "The heat capacity is 2.55 MJ/(m³ K). In displacements as large as classical thermal motion's, the cubic forces are 24% of the harmonic ones. The strongest bonds set that figure, which says little of a loosely held atom. Over all the modes, most of which carry little heat, the phonons' widths are on average 9.5% of their frequencies. Four-phonon collisions make 29% of the scattering of those that carry the heat.", "Half of the heat is carried by phonons below 44 cm⁻¹, and nine tenths below 163, in a spectrum that reaches 821 and whose widest gap runs from 519 to 677. Half is carried by free paths of over 8.2 nm, in modes that hold 0.53% of the heat capacity. Half is carried by phonons that are faster than 2.1 km/s, and half by those that live longer than 3.4 ps. These medians follow whichever modes still carry the heat, so more scattering can raise them.", "By frequency, in steps of 50 cm⁻¹ from zero, the shares of the heat are 62, 21, 6, 3, 2, 1 and 1%, with 4% above 350. By branch, counted from the lowest at each wavevector, the first 6 carry 18, 19, 16, 10, 4 and 5%, and the other 114 together 29%.", "These are the 8 modes with the largest shares of the heat on this mesh of 105 wavevectors, each with its number of equivalent wavevectors, its frequency, speed and lifetime, and their joint share: branch 3 at q = (0, 0, 1/5), ×2, 32 cm⁻¹, 3.4 km/s, 14 ps, 8.4%; branch 4 at q = (0, 1/7, 0), ×2, 48 cm⁻¹, 5.0 km/s, 3.8 ps, 4.5%; branch 2 at q = (1/3, 0, 0), ×2, 18 cm⁻¹, 2.4 km/s, 17 ps, 4.0%; branch 1 at q = (1/3, 0, 1/5), ×4, 21 cm⁻¹, 1.9 km/s, 10 ps, 3.0%; branch 2 at q = (1/3, 1/7, 0), ×4, 27 cm⁻¹, 2.3 km/s, 6.8 ps, 3.0%; branch 2 at q = (1/3, 1/7, 1/5), ×8, 36 cm⁻¹, 2.2 km/s, 4.0 ps, 2.8%; branch 3 at q = (1/3, 0, 0), ×2, 27 cm⁻¹, 2.7 km/s, 8.9 ps, 2.7%; branch 1 at q = (0, 1/7, 0), ×2, 20 cm⁻¹, 2.4 km/s, 9.9 ps, 2.7%. The modes nearest Γ also stand for the longer waves that the mesh misses, so their shares, and those of the lowest frequencies, depend on the mesh. The four-phonon rates are sampled at random, so the lifetime and share of a mode that is scattered mostly that way can be far off.", "It would be 25% higher without four-phonon scattering, the same with one isotope of each element, and the same by relaxation times, which treat every collision as resisting the flow. Tunnelling between modes gives 49% of it, or 0.50 W/(m K), which is left out of the shares of the heat above. Our own correction for the longest sound waves, which phono3py's mesh samples poorly, gives 10% of the conductivity. In grains of 100 nm, whose walls scatter every phonon, it is 0.96 W/(m K), or 93% as much. That includes 0.50 W/(m K) of tunnelling, which was calculated again with the walls' scattering added to the modes' widths. Of the heat in those grains, tunnelling aside, half is carried below 47 cm⁻¹ and nine tenths below 194, and the lowest three branches carry 48%. With tunnelling, the conductivity within such a grain is 0.86 W/(m K) along a, 1.30 along b and 0.74 along c. Tunnelling isn't calculated again for the mean values without four-phonon scattering and with one isotope of each element, but is held at 0.50 W/(m K).", "By the fitted force constants, the lowest optical mode at Γ is 37 cm⁻¹, moving the atoms mostly along b, with 48% of its kinetic energy on Ba, 37% on O (30% on O4) and 14% on Se (12% on Se2); and the lowest mode of the waves that double the cell, at q = (1/2, 0, 0), is 25 cm⁻¹, moving the atoms mostly along b, with 37% of its kinetic energy on Ba, 33% on Se (18% on Se2 and 15% on Se1) and 20% on O. Under 40 cm⁻¹ the fit can be off by tens of cm⁻¹, and can hide a weak instability. A mode can be low because its atoms are heavy, so these shares needn't show which atom is held most loosely.", "At 600 K its phonons are strongly damped. Heat then also shifts their frequencies, which is left out, and can change the value by a third or more.", "A separate calculation of its harmonic spectrum, by frozen waves, found no imaginary mode at its own wavevectors."]}, "run_times": {"this_property": ["Drawing of randomly displaced supercells: 3 s on 4 vCPUs (AMD EPYC).", "r²SCAN+U single point, 33 runs (spin-polarised): from 47 s (120 atoms, 2 k-points) to 23 min (200 atoms, 4 k-points) on 16 vCPUs (AMD EPYC), summing to 3.6 h.", "r²SCAN+U single point, with its SCF unconverged, 6 runs (spin-polarised): from 22 min (200 atoms, 1 k-point) to 52 min (200 atoms, 2 k-points) on 16 vCPUs (AMD EPYC), summing to 3.3 h.", "r²SCAN+U single point, 6 runs (spin-polarised): from 13 min (200 atoms, 1 k-point) to 1.8 h (200 atoms, 2 k-points) on 32 vCPUs, summing to 5.6 h.", "r²SCAN+U single point (160 atoms, 1 k-point, spin-polarised): 18 min on 16 vCPUs (AMD EPYC).", "PBEsol+U single point, 2 runs (40 atoms, 18 k-points, spin-polarised): 20 to 32 s each on 16 vCPUs (AMD EPYC).", "PBEsol+U search for the lowest filling of the orbitals (40 atoms, 6 k-points, spin-polarised, light settings): 15 min on 4 vCPUs (AMD EPYC).", "PBEsol+U relaxation, 2 runs (40 atoms, spin-polarised): 51 s (18 k-points, 9 steps) and 61 s (64 k-points, 2 steps) on 16 vCPUs (AMD EPYC).", "PBEsol+U single point with band energies, 2 runs (40 atoms, 64 k-points, spin-polarised): 64 s (bands at 15 k-points) and 82 s (bands at 57 k-points) on 16 vCPUs (AMD EPYC).", "PBEsol+U DFPT permittivity and Born charges with their ground state (40 atoms, 24 k-points, spin-polarised): 27 min on 16 vCPUs (AMD EPYC).", "phono3py and FourPhonon, phonon Boltzmann transport with three-phonon scattering and randomly sampled four-phonon processes, after a fit of force constants to given forces (40 atoms, 105 three-phonon q-points): 7.7 min on 16 vCPUs (AMD EPYC).", "Together these used 306 vCPU-hours."]}}